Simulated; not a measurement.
{"formula": "Ba3CeRe2N8", "space_group": "P-3m1", "property": "orbital make-up of the electronic states", "method": {"name": "r²SCAN, with Löwdin's projections of the states", "program": "our DFT code", "known_error": "In our tests on 61 crystals, our DFT code and VASP agreed within 0.05 eV on a centre and 1 point on a share nine times in ten, but another choice of orbitals often changes a share by 10 to 60% of itself, and typically moves a centre by 0.1 eV, or by 0.3 for an early metal's d and 0.7 for a metal's p."}, "notes": ["Our DFT code projects the states on free atoms' orbitals, made orthogonal by Löwdin's method, and our own script averages over energy, so counts and shares are approximate.", "A shell's centre is the mean energy of the middle 80% of its filled states, over all its element's atoms, and its marks are the means around their 10% and 90% points. Its count includes its share of the bonds, so a formally empty shell has one too.", "What a shell has below the lowest energy that is counted, as in the 2s bands of N, O and F, is left out, so its count can be short.", "Energies are from the valence-band top, and states are counted down to −12 eV, or −17 for Ba 5p. A shell may have gaps between its marks, so its centre is a mean and needn't be a level. Weight in a distant band can pull a mark far out, and the centre too.", "The shares of the highest filled and the lowest empty state are means over any states that are degenerate with them. Those within 0.3 eV can differ, since a flatter band nearby can outweigh that state.", "The rest of the states lies in shells that aren't named, such as most elements' outer s, or in no orbital, as between the atoms. Most metals' empty p shells aren't projected on, so their neighbours' counts and shares take in part of that weight.", "The empty d shell of Ba is projected on for the shares, and not for the counts.", "The d shells of Ba and Ce are wide enough to take in part of the neighbours' states, so their weight in the filled states can be too high.", "These states are calculated without spin–orbit coupling, which would split Ba 5p, Ce 4f and Re 5d.", "The remaining notes are on the crystal's structure and ground state.", "The gap in r²SCAN is typically 20 to 30% too narrow, by our tests.", "With spin–orbit coupling a gap in r²SCAN is usually too narrow, so it needn't be nearer the real one than the gap without."], "structure": {"cell": {"a": 6.118, "c": 7.782}, "sites": [["Ba", "1a", 0, 0, 0], ["Ba", "2d", "1/3", "2/3", 0.3297], ["Ce", "1b", 0, 0, 0.5], ["Re", "2d", "1/3", "2/3", 0.7736], ["N", "2d", "1/3", "2/3", 0.9986], ["N", "6i", 0.172, 0.828, 0.6889]], "relaxed_in": "r²SCAN", "starting_structure": "a calculated one from the Alexandria database"}, "values": {"filled_shells": {"Ba 5p": {"electrons_per_atom": 5.9, "centre_eV": -11.78, "lower_mark_eV": -12.7, "upper_mark_eV": -11.1}, "Ce 5d": {"electrons_per_atom": 1.7, "centre_eV": -2.92, "lower_mark_eV": -5.0, "upper_mark_eV": -1.1}, "Ce 4f": {"electrons_per_atom": 1.0, "centre_eV": -1.33, "lower_mark_eV": -3.3, "upper_mark_eV": -0.4}, "Re 5d": {"electrons_per_atom": 4.4, "centre_eV": -4.08, "lower_mark_eV": -5.5, "upper_mark_eV": -3.3}, "N 2p": {"electrons_per_atom": 4.1, "centre_eV": -2.12, "lower_mark_eV": -4.3, "upper_mark_eV": -0.4}}, "shares_within_0.3_eV_of_the_valence_band_top_percent": {"N 2p": 91, "Ba 5d": 4, "Ce 4f": 2, "Re 5d": 1, "Ce 5d": 1, "the rest": 2}, "shares_within_0.3_eV_of_the_conduction_band_bottom_percent": {"Ce 4f": 92, "N 2p": 3, "Re 5d": 3, "Ba 5d": 1, "the rest": 1}, "shares_of_the_highest_filled_state_percent": {"N 2p": 94, "Ba 5d": 4, "the rest": 2}, "shares_of_the_lowest_empty_state_percent": {"Ce 4f": 85, "Re 5d": 8, "Ba 5d": 4, "N 2p": 3, "the rest": 1}}, "ground_state": {"method": "r²SCAN", "program": "our DFT code", "energy_above_hull_meV_per_atom": 0, "magnetic_order": "none"}, "notes_on_the_results": {"notes": ["The highest energy at which Ba 5p holds most of the states is −11.29 eV, and the next band begins 6.60 eV above that."]}, "run_times": {"this_property": ["Our DFT code, r²SCAN single point with density of states, 2 runs (14 atoms, 100 k-points, 847-point k-mesh for the density of states): 12 to 22 s each on 16 vCPUs.", "Of these, the runs added for the analysis of the shells (methods run: r²SCAN) used 5.9 vCPU-minutes.", "Of these, the runs added for the analysis of the band edges (methods run: r²SCAN) used 3.2 vCPU-minutes.", "A calculation may also rest on runs that weren't added for it."]}}